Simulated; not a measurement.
{"subject": "A step of wet etching: the Si–C bond of Si(OH)₂F–CH₂SiH₃, attacked in water by OH⁻ with N(CH₃)₄⁺, with 3 further water molecules", "context": "The cluster is a free molecule that stands for one site of SiC or SiCO, with no lattice to hold it. The etchant is met in concentrated TMAH. Clusters and etchants are crossed systematically, so this needn't be a workable etch, and one step's rate isn't a film's etch rate.", "cluster_smiles": "O[Si:1](O)(F)[CH2:2][SiH3]", "etchant_smiles": "[OH-:3].C[N+](C)(C)C", "numbered_atoms": "1 is the centre, 2 leaves it, and 3 or an atom like it attacks. Protons on N, O, S and halogens are free to move, so the names are of the starting forms.", "total_charge": 0, "method": {"search": "A learned potential (OrbMol-v2), with a correction for the solvent that we fitted to DFT, searched at random for the complexes, intermediates and saddles, with protons passing directly or by way of the other molecules. It kept only paths on which the named etchant breaks the named bond, though a water may bind the centre too, and which leave the cluster's other bonds whole. So an attack by another of the molecules, on another bond or on a capping group may be faster. Most of that search ran on a quicker network that we taught to copy the potential, which then refined the lowest. All structures are closed shells, so no path by way of radicals, or of the solid's own electrons and holes, was searched.", "structures_and_vibrations": "B3LYP-D4 in PySCF, in a C-PCM continuum of water with SMD's radii (but at least 2 Å for metals), then converged the lowest candidates, followed each saddle downhill to both its ends by relaxations in short steps, and gave the vibrations, by differences of its forces. Its basis is def2-SVP on H to F, and def2-TZVP on heavier atoms without the main groups' f functions, with diffuse functions on N, chalcogens and halogens. Every structure, vibration and energy here is from DFT or beyond. ", "energies": "Final energies are single points by PySCF, in the def2-TZVPD basis with density fitting, in SMD's continuum of water at 25 °C, with SMD18's radii for Br and I and at least 2 Å for each metal. Elements past Kr have def2's scalar-relativistic core potentials, and there is no other relativity, no spin–orbit coupling and no counterpoise correction. The second continuum is C-PCM, with 1.2 times the van der Waals radii (1.32 Å for H, and at least 2.4 Å for metals) and no surface tensions. The values in a vacuum are on the same structures. There most ions with two or more negative charges don't bind their last electrons, which only the basis holds in. CCSD(T) is a composite estimate of its basis limit in a vacuum, with ωB97M-V's solvation energy added: Hartree–Fock in quadruple zeta, MP2's correlation extrapolated from triple and quadruple zeta (both by PySCF), and Psi4's DLPNO-CCSD(T) less its local MP2 in triple zeta, with its normal cut-offs, but for a tight one on pairs and looser ones on triples. The bases are jun-cc-pV(n+d)Z for H, B to F and Al to Cl, cc-pwCVnZ for the d block, and aug-cc-pwCVnZ less its highest diffuse shell for the heavier p block, with core potentials from Cu on. The d block's outer cores and the heavier p block's d shells are correlated, and other cores are frozen. On 14 small reactions of ours, the local approximation was 0.014 eV (0.6% of their mean size) from canonical CCSD(T) on average, and at most 0.04 eV (3%), and bound every complex a little too weakly.", "charges_and_bond_orders": "Charges, Wiberg's bond orders (both in intrinsic atomic orbitals) and frontier levels are ωB97M-V's in SMD. Atoms are numbered by their lines in that point's own structure, and angles are in degrees.", "free_energies": "A free energy adds to each method's energy the zero-point and thermal terms of a rigid rotor and harmonic oscillator, with Grimme's free-rotor entropy for soft modes, at 1 mol/L. Each state is the lowest arrangement that was found for it, with no symmetry number or entropy of conformers, so values are for one bond. Changes of conformer and of hydrogen bonds, the moves of protons away from an intermediate's centre or within the reactants' and products' complexes, and a metal's uptake of water are all taken to be fast.", "barriers_and_rates": "The barrier is the largest rise in free energy along the path, from the separate reactants, their complex, or any intermediate that is reached before that rise's top. B3LYP-D4, with estimated thermal terms, judges which minima off the path are so reached. But where such a minimum seemed deep enough to raise the barrier, and its way in lay within about 30 kJ/mol of that top, ωB97M-V at 25 °C settles it for all methods. Every method's barrier is along the path that is lowest by ωB97M-V, which needn't be its own lowest. Rates are Eyring's, with no tunnelling or recrossing. The continuum is that of pure water at 25 °C at every temperature, which is a rough stand-in for a hot or concentrated bath, and its own entropy is counted in the energy. Bringing molecules together costs a gas's entropy here, so a barrier from the separate reactants probably grows too fast with temperature, by roughly 15 kJ/mol in 100 K, and these rates give no reliable activation energy."}, "known_errors": "These calculations missed their check against measurements, in every method. On 31 measured rates of molecules in water, ωB97M-V's barriers are 13 kJ/mol (17%) off on average, which is over a hundredfold in rate. It orders 49 of 53 clearly different pairs of molecules' rates rightly, but its differences are about as far off as the measured ones are large. Against 19 etch rates of Si, Ge and their compounds, each taken as one site's barrier, it's 27 kJ/mol (30%) off, and orders only 16 of 21 clear pairs rightly, so it doesn't predict selectivities. Its 22 activation energies are 30 kJ/mol (51%) too low on average. No molecule tested an oxidation, fluoride's attack on Si, or any bond of Si or Ge but Si–O, and nothing tested HfO₂, ZrO₂, a low-k film or any III–V compound but AlN. Water's own path also runs in such a bath, so a barrier above water's doesn't mean that this etchant slows the step. In our own tests, three new searches in place of the one, with an earlier and less thorough way of following them up, moved 102 barriers by 4 kJ/mol (6%) on average, 13 of them by over 10, and by at most 26. Converging and vibrating the structures again in a triple-zeta basis on every atom moved 21 smaller cases' barriers by 1.2 kJ/mol (1.4%) on average, and by at most 4. The forces leave out the grid's response. Adding it, on a finer grid, moved 34 structures' free energies by 0.3 kJ/mol on average (0.4% of a typical barrier), and by at most 3.", "separate_reactants": {"about": "The zero of every level is the cluster alone at 1 mol/L, and the etchant together with its waters at 1 mol/L, each in the continuum. That leaves out the coming together of C₄H₁₂N⁺ and OH⁻ from a dilute bath, whose free energy is +6 kJ/mol by ωB97M-V at 1 mol/L, from three waters round each.", "cluster": {"centre": "Si2", "centre's_charge": 1.91, "centre's_neighbours": [{"atoms": "Si2–C5", "group": "CH₂(Si), which leaves", "length_ang": 1.829, "bond_order": 0.81, "charge": -1.15}, {"atoms": "Si2–O1", "group": "OH", "length_ang": 1.635, "bond_order": 0.77, "charge": -0.91, "hydrogen_bonds_accepted": 0, "angle_from_the_leaving_atom": 110}, {"atoms": "Si2–O3", "group": "OH", "length_ang": 1.635, "bond_order": 0.77, "charge": -0.91, "hydrogen_bonds_accepted": 0, "angle_from_the_leaving_atom": 109}, {"atoms": "Si2–F4", "group": "F", "length_ang": 1.624, "bond_order": 0.62, "charge": -0.59, "hydrogen_bonds_accepted": 0, "angle_from_the_leaving_atom": 110}], "highest_filled_eV": -11.272, "lowest_empty_eV": 0.721}, "etchant_with_its_waters": {"molecules": "C₄H₁₂N⁺ + OH⁻ + 3 H₂O", "highest_filled_eV": -9.823}}, "mechanism": "associative: the centre takes a new group, and the bond breaks afterwards", "lowest_path_found": [{"point": "the reactants' complex", "molecules": "Si₂CH₆O₂F⁻ + C₄H₁₂N⁺ + 4 H₂O", "free_energy_at_25_C_kJ_per_mol": {"ωB97M-V": -28.1, "PBE0-D3(BJ)": -29.0, "r²SCAN-D4": -29.4, "LC-ωPBE-D3(BJ)": -25.5, "ωB97M-V in C-PCM": -32.3}, "energy_without_thermal_terms_by_ωB97M-V_kJ_per_mol": -95.9, "centre": "Si2", "centre's_charge": 1.83, "centre's_neighbours": [{"atoms": "Si2–C5", "group": "CH₂(Si), which leaves", "length_ang": 1.856, "bond_order": 0.76, "charge": -1.14}, {"atoms": "Si2–O1", "group": "O", "length_ang": 1.591, "bond_order": 0.94, "charge": -1.04, "hydrogen_bonds_accepted": 3, "angle_from_the_leaving_atom": 116}, {"atoms": "Si2–O3", "group": "OH", "length_ang": 1.648, "bond_order": 0.75, "charge": -0.94, "hydrogen_bonds_accepted": 0, "angle_from_the_leaving_atom": 108}, {"atoms": "Si2–F4", "group": "F", "length_ang": 1.65, "bond_order": 0.58, "charge": -0.61, "hydrogen_bonds_accepted": 0, "angle_from_the_leaving_atom": 105}]}, {"point": "saddle 1", "what": "Between the two ends of its descents, Si2–O15 forms.", "unstable_mode_per_cm": "92i", "that_mode_mostly_changes": ["Si2–O15"], "free_energy_at_25_C_kJ_per_mol": {"ωB97M-V": 29.2, "PBE0-D3(BJ)": 31.8, "r²SCAN-D4": 23.5, "LC-ωPBE-D3(BJ)": 34.1, "ωB97M-V in C-PCM": 21.8}, "energy_without_thermal_terms_by_ωB97M-V_kJ_per_mol": -39.9, "centre": "Si2", "centre's_charge": 1.84, "centre's_neighbours": [{"atoms": "Si2–C5", "group": "CH₂(Si), which leaves", "length_ang": 1.859, "bond_order": 0.77, "charge": -1.12}, {"atoms": "Si2–O1", "group": "OH", "length_ang": 1.645, "bond_order": 0.75, "charge": -0.88, "hydrogen_bonds_accepted": 1, "angle_from_the_leaving_atom": 118}, {"atoms": "Si2–O3", "group": "OH", "length_ang": 1.641, "bond_order": 0.77, "charge": -0.92, "hydrogen_bonds_accepted": 0, "angle_from_the_leaving_atom": 119}, {"atoms": "Si2–F4", "group": "F", "length_ang": 1.656, "bond_order": 0.56, "charge": -0.62, "hydrogen_bonds_accepted": 0, "angle_from_the_leaving_atom": 101}, {"atoms": "Si2–O15", "group": "OH", "length_ang": 2.57, "bond_order": 0.15, "charge": -0.92, "hydrogen_bonds_accepted": 2, "angle_from_the_leaving_atom": 82}]}, {"point": "intermediate 1", "what": "an adduct", "molecules": "Si₂CH₈O₃F⁻ + C₄H₁₂N⁺ + 3 H₂O", "free_energy_at_25_C_kJ_per_mol": {"ωB97M-V": -6.0, "PBE0-D3(BJ)": 1.1, "r²SCAN-D4": -2.1, "LC-ωPBE-D3(BJ)": 0.4, "ωB97M-V in C-PCM": -17.3}, "energy_without_thermal_terms_by_ωB97M-V_kJ_per_mol": -88.1, "centre": "Si2", "centre's_charge": 1.81, "centre's_neighbours": [{"atoms": "Si2–C5", "group": "CH₂(Si), which leaves", "length_ang": 1.886, "bond_order": 0.73, "charge": -1.12}, {"atoms": "Si2–O1", "group": "OH", "length_ang": 1.704, "bond_order": 0.67, "charge": -0.88, "hydrogen_bonds_accepted": 1, "angle_from_the_leaving_atom": 119}, {"atoms": "Si2–O3", "group": "OH", "length_ang": 1.762, "bond_order": 0.55, "charge": -0.9, "hydrogen_bonds_accepted": 1, "angle_from_the_leaving_atom": 96}, {"atoms": "Si2–F4", "group": "F", "length_ang": 1.791, "bond_order": 0.44, "charge": -0.68, "hydrogen_bonds_accepted": 0, "angle_from_the_leaving_atom": 90}, {"atoms": "Si2–O7", "group": "OH", "length_ang": 1.699, "bond_order": 0.67, "charge": -0.88, "hydrogen_bonds_accepted": 1, "angle_from_the_leaving_atom": 120}]}, {"point": "saddle 2", "what": "Between the two ends of its descents, Si2–C5 breaks and H17 moves from O3 to C5.", "unstable_mode_per_cm": "299i", "that_mode_mostly_changes": ["C5–H17"], "free_energy_at_25_C_kJ_per_mol": {"ωB97M-V": 86.5, "PBE0-D3(BJ)": 89.4, "r²SCAN-D4": 85.8, "LC-ωPBE-D3(BJ)": 102.8, "ωB97M-V in C-PCM": 78.1}, "energy_without_thermal_terms_by_ωB97M-V_kJ_per_mol": 18.8, "centre": "Si2", "centre's_charge": 1.96, "centre's_neighbours": [{"atoms": "Si2–C5", "group": "CH₂(Si), which leaves", "length_ang": 2.854, "bond_order": 0.14, "charge": -1.22}, {"atoms": "Si2–O1", "group": "OH", "length_ang": 1.643, "bond_order": 0.73, "charge": -0.88, "hydrogen_bonds_accepted": 1, "angle_from_the_leaving_atom": 86}, {"atoms": "Si2–O3", "group": "OH", "length_ang": 1.641, "bond_order": 0.73, "charge": -0.92, "hydrogen_bonds_accepted": 1, "angle_from_the_leaving_atom": 71}, {"atoms": "Si2–F4", "group": "F", "length_ang": 1.625, "bond_order": 0.59, "charge": -0.6, "hydrogen_bonds_accepted": 0, "angle_from_the_leaving_atom": 172}, {"atoms": "Si2–O7", "group": "OH", "length_ang": 1.639, "bond_order": 0.76, "charge": -0.91, "hydrogen_bonds_accepted": 0, "angle_from_the_leaving_atom": 83}], "other_changing_bonds": [{"atoms": "C5–H17", "length_ang": 1.886, "bond_order": 0.13}]}, {"point": "the products' complex", "molecules": "SiH₂O₃F⁻ + C₄H₁₂N⁺ + SiCH₆ + 3 H₂O", "free_energy_at_25_C_kJ_per_mol": {"ωB97M-V": -100.8, "PBE0-D3(BJ)": -92.7, "r²SCAN-D4": -104.1, "LC-ωPBE-D3(BJ)": -92.2, "ωB97M-V in C-PCM": -106.2}, "energy_without_thermal_terms_by_ωB97M-V_kJ_per_mol": -167.4, "centre": "Si2", "centre's_charge": 1.91, "centre's_neighbours": [{"atoms": "Si2–C5", "group": "CH₃(Si), which leaves", "length_ang": 3.985, "bond_order": 0, "charge": -0.88}, {"atoms": "Si2–O1", "group": "OH", "length_ang": 1.654, "bond_order": 0.71, "charge": -0.93, "hydrogen_bonds_accepted": 0}, {"atoms": "Si2–O3", "group": "O", "length_ang": 1.573, "bond_order": 0.99, "charge": -1.09, "hydrogen_bonds_accepted": 2}, {"atoms": "Si2–F4", "group": "F", "length_ang": 1.639, "bond_order": 0.58, "charge": -0.61, "hydrogen_bonds_accepted": 0}, {"atoms": "Si2–O14", "group": "OH", "length_ang": 1.637, "bond_order": 0.74, "charge": -0.94, "hydrogen_bonds_accepted": 0}]}], "barrier": {"at_25_C_kJ_per_mol": {"ωB97M-V": 114.6, "PBE0-D3(BJ)": 118.5, "r²SCAN-D4": 115.2, "LC-ωPBE-D3(BJ)": 128.3, "ωB97M-V in C-PCM": 110.3}, "range_over_the_methods_kJ_per_mol": 18.0, "that_range_as_percent_of_ωB97M-V's_barrier": 16, "by_ωB97M-V_it_runs": "from the reactants' complex to saddle 2", "its_parts_by_ωB97M-V_kJ_per_mol": {"energy_in_a_vacuum": 92.1, "the_continuum": 22.5, "zero_point_energy": -5.3, "thermal_enthalpy": -3.0, "minus_T_times_entropy": 8.2}, "the_same_rise_by_the_structures'_B3LYP-D4_kJ_per_mol": 144.2}, "rates": [{"celsius": 25, "barrier_by_ωB97M-V_kJ_per_mol": 114.6, "log10_of_the_rate_per_second_with_1_mol_per_L_of_etchant_with_its_parts_together": {"ωB97M-V": -7.3, "PBE0-D3(BJ)": -8.0, "r²SCAN-D4": -7.4, "LC-ωPBE-D3(BJ)": -9.7, "ωB97M-V in C-PCM": -6.5}}, {"celsius": 80, "barrier_by_ωB97M-V_kJ_per_mol": 115.5, "log10_of_the_rate_per_second_with_1_mol_per_L_of_etchant_with_its_parts_together": {"ωB97M-V": -4.2, "PBE0-D3(BJ)": -4.8, "r²SCAN-D4": -4.3, "LC-ωPBE-D3(BJ)": -6.2, "ωB97M-V in C-PCM": -3.6}}], "net_reaction": {"about": "That bond's reaction with the neutral reagent, between separate molecules in the continuum with no explicit water, each at 1 mol/L but for water, which is pure. Against eight measured equilibria, ωB97M-V's net reactions are 28 kJ/mol (109%) too favourable for the four in which HF replaces a borate's OH, and 6 (47%) off on average for the rest.", "smiles": "O + O[Si](O)(F)C[SiH3] >> C[SiH3] + O[Si](O)(O)F", "free_energy_at_25_C_kJ_per_mol": {"ωB97M-V": -90.7, "PBE0-D3(BJ)": -85.3, "r²SCAN-D4": -95.6, "LC-ωPBE-D3(BJ)": -84.2, "CCSD(T)": -92.0, "ωB97M-V in C-PCM": -96.8}, "energy_without_thermal_terms_by_ωB97M-V_kJ_per_mol": -76.7}, "starts_in_the_search": 7827, "series": ["Si–CH₂SiH₃, with OH or F on the centre, in which what changes is the number of F groups on the centre", "Si(OH)₂F–CH₂SiH₃ with each etchant"], "structures_ang": {"the separate cluster": ["O 1.239 -0.969 -1.337", "Si 0.697 -0.942 0.206", "O -0.572 -1.939 0.470", "F 1.916 -1.478 1.137", "C 0.239 0.766 0.675", "Si -1.131 1.597 -0.307", "H 1.563 -1.793 -1.733", "H -0.510 -2.887 0.274", "H -0.060 0.757 1.738", "H 1.142 1.397 0.601", "H -0.752 1.716 -1.737", "H -1.381 2.959 0.229", "H -2.391 0.817 -0.216"], "the reactants' complex": ["O 0.542 2.098 0.293", "Si 0.842 1.564 1.761", "O 1.487 0.049 1.823", "F 1.990 2.544 2.427", "C -0.583 1.613 2.950", "Si -1.937 0.334 2.774", "O -1.906 2.581 -0.624", "C -0.819 -2.611 0.175", "N -0.681 -2.145 -1.243", "C -1.032 -0.690 -1.325", "C -1.605 -2.933 -2.121", "C 0.733 -2.345 -1.697", "O 1.989 1.245 -1.734", "O 1.169 4.628 -0.325", "O 3.355 -0.451 -0.109", "H 2.490 2.012 -2.047", "H 2.187 -0.173 1.157", "H -1.047 2.613 2.878", "H -0.185 1.523 3.977", "H -2.511 0.319 1.404", "H -1.426 -1.029 3.071", "H -3.048 0.616 3.723", "H -2.450 1.821 -0.371", "H -0.137 -2.024 0.800", "H -1.856 -2.454 0.493", "H -0.561 -3.675 0.218", "H -0.912 -0.360 -2.363", "H -0.359 -0.129 -0.668", "H -2.070 -0.564 -0.999", "H -1.492 -2.578 -3.153", "H -1.333 -3.993 -2.050", "H -2.633 -2.778 -1.774", "H 1.393 -1.764 -1.045", "H 0.971 -3.413 -1.631", "H 0.819 -1.997 -2.733", "H 1.422 1.593 -0.976", "H 4.213 -0.069 0.129", "H -0.999 2.371 -0.259", "H 2.050 4.792 0.041", "H 0.958 3.688 -0.063", "H 2.970 0.171 -0.781"], "saddle 1": ["O -1.227 0.914 0.879", "Si -0.793 1.953 -0.320", "O 0.595 1.635 -1.134", "F -0.167 3.128 0.666", "C -2.136 2.901 -1.187", "Si -1.687 3.622 -2.857", "O -0.454 1.107 3.512", "C 2.172 -0.447 1.441", "N 1.679 -1.844 1.206", "C 2.804 -2.812 1.414", "C 0.570 -2.150 2.166", "C 1.169 -1.963 -0.199", "O 0.429 -0.163 -3.205", "O -2.457 -1.373 0.123", "O -1.660 0.042 -1.803", "H -0.479 -0.189 -2.708", "H 0.602 0.980 -1.872", "H -2.425 3.742 -0.532", "H -3.030 2.271 -1.315", "H -0.512 4.526 -2.746", "H -1.358 2.559 -3.841", "H -2.818 4.416 -3.406", "H -0.981 1.826 3.890", "H 2.543 -0.379 2.471", "H 1.337 0.244 1.289", "H 2.977 -0.238 0.727", "H 2.428 -3.826 1.235", "H 3.606 -2.570 0.707", "H 3.161 -2.713 2.446", "H 0.957 -2.051 3.187", "H -0.244 -1.438 1.995", "H 0.226 -3.175 1.984", "H 0.354 -1.247 -0.336", "H 1.991 -1.739 -0.888", "H 0.809 -2.987 -0.352", "H 0.858 -1.010 -3.017", "H -2.406 0.358 -2.328", "H -0.733 1.064 2.567", "H -1.859 -2.127 0.224", "H -1.674 0.053 0.672", "H -2.168 -0.900 -0.755"], "intermediate 1": ["O 0.345 -3.226 1.838", "Si -0.721 -2.273 0.910", "O 0.270 -0.839 1.167", "F -1.596 -3.783 0.506", "C -2.272 -1.587 1.734", "Si -3.456 -0.763 0.552", "O -0.471 -2.066 -0.758", "C -0.486 1.559 -1.932", "N 0.159 2.604 -1.072", "C 0.033 3.943 -1.733", "C -0.519 2.641 0.265", "C 1.609 2.273 -0.886", "O 1.956 -1.429 -1.948", "O 2.921 -0.807 0.616", "O 3.070 -3.338 1.820", "H 0.051 -4.148 1.886", "H 0.235 -0.528 2.081", "H -2.010 -0.841 2.504", "H -2.827 -2.400 2.231", "H -2.843 0.415 -0.114", "H -4.681 -0.280 1.250", "H -3.904 -1.699 -0.516", "H -0.882 -2.777 -1.270", "H 0.026 1.544 -2.901", "H -0.390 0.589 -1.434", "H -1.543 1.819 -2.060", "H 0.510 4.695 -1.093", "H 0.532 3.898 -2.708", "H -1.033 4.169 -1.860", "H -0.034 3.408 0.880", "H -0.421 1.654 0.730", "H -1.577 2.886 0.111", "H 1.683 1.294 -0.402", "H 2.064 3.047 -0.257", "H 2.089 2.248 -1.871", "H 2.464 -1.194 -1.141", "H 1.071 -1.652 -1.577", "H 1.948 -0.766 0.818", "H 3.182 -1.660 1.025", "H 3.364 -3.334 2.743", "H 2.081 -3.294 1.865"], "saddle 2": ["O -1.283 2.011 0.466", "Si -1.666 1.488 1.976", "O -0.856 0.180 2.549", "F -3.135 0.864 1.671", "C 0.976 2.274 2.716", "Si 2.137 2.362 1.324", "O -2.091 2.654 3.047", "C 0.309 -2.036 -2.612", "N 1.112 -1.099 -1.761", "C 0.522 -1.043 -0.384", "C 2.527 -1.586 -1.676", "C 1.090 0.271 -2.369", "O -1.719 -2.321 1.777", "O -2.946 -1.969 -0.668", "O -2.650 0.648 -1.649", "H -0.363 2.290 0.310", "H 0.038 0.639 2.712", "H 1.459 1.853 3.619", "H 0.610 3.284 2.980", "H 2.789 1.046 1.044", "H 3.281 3.344 1.327", "H 1.410 2.714 0.052", "H -1.339 3.122 3.442", "H 0.755 -2.066 -3.613", "H 0.332 -3.031 -2.152", "H -0.720 -1.662 -2.662", "H 0.527 -2.054 0.038", "H -0.502 -0.668 -0.460", "H 1.130 -0.370 0.228", "H 2.524 -2.587 -1.229", "H 2.945 -1.621 -2.689", "H 3.097 -0.889 -1.050", "H 1.677 0.943 -1.734", "H 1.526 0.212 -3.373", "H 0.049 0.609 -2.421", "H -1.362 -1.456 2.085", "H -2.355 -2.585 2.458", "H -2.504 -2.096 0.208", "H -2.452 -2.541 -1.275", "H -2.733 -0.264 -1.290", "H -2.151 1.134 -0.964"], "the products' complex": ["O 2.242 -2.877 0.300", "Si 1.207 -1.682 -0.185", "O -0.293 -2.031 0.140", "F 1.437 -1.596 -1.806", "C 1.574 -1.679 3.783", "Si 3.268 -0.929 3.540", "O -2.080 -2.491 -1.762", "C -0.829 0.713 -3.209", "N -1.163 1.700 -2.130", "C -2.018 2.791 -2.700", "C -1.908 1.004 -1.030", "C 0.103 2.290 -1.585", "O -1.671 -0.771 1.965", "O 1.778 -0.247 0.359", "O 0.151 1.234 1.931", "H 3.168 -2.630 0.442", "H 1.193 0.312 0.934", "H 0.955 -1.556 2.883", "H 1.657 -2.755 4.002", "H 4.085 -1.084 4.776", "H 3.186 0.524 3.241", "H 4.009 -1.589 2.433", "H 1.057 -1.193 4.626", "H -0.190 -0.067 -2.782", "H -1.763 0.280 -3.585", "H -0.302 1.242 -4.012", "H -2.258 3.499 -1.898", "H -1.457 3.292 -3.497", "H -2.934 2.342 -3.100", "H -1.284 0.193 -0.643", "H -2.121 1.733 -0.240", "H -2.839 0.601 -1.444", "H 0.714 1.481 -1.171", "H 0.632 2.793 -2.404", "H -0.159 3.009 -0.800", "H -1.145 -1.301 1.284", "H -1.390 -2.328 -1.054", "H -0.227 1.952 1.401", "H -2.170 -3.454 -1.801", "H -0.581 0.569 2.020", "H -1.634 -1.293 2.780"]}, "run_times": ["search by a learned potential (OrbMol-v2) plus a model of solvation (41 atoms): 1,682 s on 32 vCPUs (AMD EPYC).", "convergence of saddles, with the descents to their ends, by B3LYP-D4 in C-PCM water, in PySCF, 4 runs (41 atoms): 1,326 to 3,147 s each on 16 vCPUs (AMD EPYC, Intel Xeon).", "relaxation of the lowest candidates by B3LYP-D4 in C-PCM water, in PySCF, 3 runs (41 atoms): 949 to 1,509 s each on 16 vCPUs (AMD EPYC, Intel Xeon).", "vibrations by B3LYP-D4 in C-PCM water, in PySCF, 5 runs (41 atoms): 1,288 to 3,582 s each on 32 vCPUs (AMD EPYC, Intel Xeon).", "def2-TZVPD single points in PySCF, in four functionals in SMD water, and in ωB97M-V also in C-PCM and a vacuum, 7 runs (41 atoms): 1,526 to 2,400 s each on 8 vCPUs (AMD EPYC, Intel Xeon).", "search by a learned potential (OrbMol-v2) plus a model of solvation, 2 runs (13 to 28 atoms): 39 to 2,044 s each on 16 vCPUs (AMD EPYC).", "relaxation of the lowest candidates by B3LYP-D4 in C-PCM water, in PySCF, 4 runs (3 to 13 atoms): 17 to 165 s each on 4 vCPUs (AMD EPYC, Intel Xeon).", "vibrations by B3LYP-D4 in C-PCM water, in PySCF, 4 runs (3 to 13 atoms): 7 to 311 s each on 4 vCPUs (AMD EPYC, Intel Xeon).", "relaxation of the lowest candidates by B3LYP-D4 in C-PCM water, in PySCF (28 atoms): 419 s on 8 vCPUs (AMD EPYC).", "vibrations by B3LYP-D4 in C-PCM water, in PySCF (28 atoms): 659 s on 16 vCPUs (AMD EPYC).", "search by a learned potential (OrbMol-v2) plus a model of solvation, 3 runs (3 to 8 atoms): 10 to 142 s each on 4 vCPUs (AMD EPYC, Intel Xeon).", "def2-TZVPD single points in PySCF, in four functionals in SMD water, and in ωB97M-V also in C-PCM and a vacuum, 5 runs (3 to 28 atoms): 18 to 758 s each on 4 vCPUs (AMD EPYC)."]}